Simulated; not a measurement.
{"capacitor": "A film of tetragonal (P4mm) KNbO₃ (001), 16 cation planes thick, ending in NbO₂ below and KO above, at the polar bulk's lattice, between Au(001) electrodes", "model": "It's a periodic stack at 0 K, which starts as one domain with abrupt, coherent interfaces, though the search may move their outermost anions. One slab of the electrode joins the film's top to the next image's bottom, which shorts the capacitor. The cell's area is 15.8 Å², each plane has 1 of the film's cations, and the electrodes are strained onto it. All but three planes at each face of the film move sideways as one, so in its middle the octahedra can't tilt, nor the film polarise in its plane. Each electrode is centred on the fourfold axis of a simple perovskite's cell, and the stack is held to whatever symmetry it has.", "method": "Plane-wave PAW DFT in VASP 6.6.1 at 520 eV, with 6 irreducible k-points, Gaussian smearing of 0.15 eV and no spin. For each face the learned potential PET-MAD proposed structures, from the registries that keep a simple perovskite's fourfold axis, at one orientation of the electrode. Where it found several low ones, they were ranked by three DFT steps each, in a film of 9 cation planes whose middle was held as in the bulk. The whole stack's atoms and its third cell vector were then relaxed in r²SCAN+rVV10, with PET-MAD proposing the steps. Every other method is a single point on that structure. A barrier is the distance from the Fermi level to the film's band edge, extrapolated to its outermost cations along the straight line of the electrostatic potential at its middle's atoms, whose slope is the field. In a polar (001) fluorite that line is fitted with a tail from each face, which falls to 31% a plane, so its field is the one that the middle would have without the faces' distortions. r²SCAN+rVV10's edges are those of a crystal that repeats the film's middle, on a Γ-centred mesh and without spin–orbit coupling. Each other method's edges are those, moved by its difference from r²SCAN+rVV10 in the bulk. r²SCAN+rVV10, PBEsol, LDA and RPBE, whose gaps are too small, are each self-consistent in the whole stack, as is TASK, whose gap is wider. The values with HSE06's edges keep r²SCAN+rVV10's potential and Fermi level in the stack. The polarisation is the Berry phase of the crystal that repeats the middle, and the displacement field adds the electrons' response to the film's field, by PBEsol's optical permittivity. A layer's offset is null where it lacks a fifth or more of the bulk's anions. A contact is a pair within 1.2 times the sum of its covalent radii, and isn't a bond where anions lie between two metals.", "known_errors": "These ideal interfaces miss our marks against measured ones, which are rough, oxidised and full of defects. Our 52 barriers with HSE06's edges are a mean of 0.6 eV (28%) off, counting three that we couldn't calculate as wholly wrong, and their changes between electrodes 0.47 eV (94%), with 71% of signs right. In GaN the Fermi level always came out too near the valence band, by up to 1.2 eV. In our own tests, HSE06 in the whole stack differed from its edges alone by a mean of 0.15 eV, and by up to 0.7 (25%). An electrode twice as thick moved two stacks' barriers by up to 0.07 eV (3%), and Quantum ESPRESSO matched VASP's PBEsol barriers to a mean of 0.01 eV (under 1%). The barriers' changes on switching also miss our mark. Eight are a mean of 0.7 eV (130%) from measured ones, which is worse than guessing no change. SrRuO₃'s screening length on BaTiO₃ is 2.1 and 3.4 times two measured ones. An electrode twice as thick moved two stacks' changes by 0.05 eV (14 and 10%). Faces of nearly the same energy can have very different barriers, and the search can miss a lower one. Between HfO₂, Hf₀.₅Zr₀.₅O₂ and ZrO₂ on one electrode, beyond the usual shift between those films, 30% of the barriers differed by over 0.25 eV (14% of their mean), and the worst by 2.5 eV, which can reverse the change on switching. So such a difference may come from the face that was found, and not from the film or electrode.", "numerical_checks": {"polarised_upwards": "The relaxation took 17 DFT points, and left a largest force of 0.018 eV/Å. A single point with spin ended with no moment over 0.05 µB. A finer k-mesh moves PBEsol's barriers by up to 0.117 eV (7.5% of its gap), and the voltage across the film from 1.066 to 1.068 V (by 0%).", "polarised_downwards": "The relaxation took 14 DFT points, and left a largest force of 0.020 eV/Å. A single point with spin ended with no moment over 0.05 µB. A finer k-mesh moves PBEsol's barriers by up to 0.108 eV (6.9% of its gap), and the voltage across the film from 1.155 to 1.159 V (by 0%)."}, "doubts": ["Some of these results are doubtful; see the notes after them."], "the_film's_bulk": {"lattice": "stress-free", "atoms_in_its_cell": 5, "that_cell's_r²SCAN+rVV10_edges_A": [3.97, 3.97, 4.063], "angles_deg": [90.0, 90.0, 90.0], "gaps_eV": {"r²SCAN+rVV10": 1.98, "PBEsol": 1.55, "LDA": 1.53, "RPBE": 1.64, "TASK": 2.44, "HSE06": 2.91}, "the_polar_phase's_r²SCAN+rVV10_polarisation_across_the_film_uC_per_cm2": 37.8, "its_PBEsol_optical_permittivity": 5.02}, "the_electrodes": {"crystal": "fcc Au", "face": "Au(001)", "r²SCAN+rVV10_bulk_a_b_c_A": [4.112, 4.112, 4.112], "principal_strains_to_fit_the_film_percent": [-3.5, -3.5], "atomic_planes": 5, "atoms_in_its_first_plane": {"Au": 2}}, "polarised_upwards": {"outcome": "It stays polar, with 118% of the bulk's polarisation across its middle.", "between_the_outermost_cation_planes_A": 30.53, "barriers_at_the_bottom_and_top_eV": {"HSE06's edges on r²SCAN+rVV10's line-up": {"for_electrons": [0.38, 1.54], "for_holes": [2.54, 1.38]}, "r²SCAN+rVV10": {"for_electrons": [0.15, 1.32], "for_holes": [1.84, 0.67]}, "PBEsol": {"for_electrons": [0.02, 1.09], "for_holes": [1.54, 0.47]}, "LDA": {"for_electrons": [0.0, 1.04], "for_holes": [1.53, 0.49]}, "RPBE": {"for_electrons": [0.04, 1.13], "for_holes": [1.61, 0.52]}, "TASK": {"for_electrons": [0.37, 1.67], "for_holes": [2.08, 0.78]}, "PBEsol_on_a_finer_k-mesh": {"for_electrons": [0.14, 1.2], "for_holes": [1.42, 0.35]}}, "upward_field_in_the_film_MV_per_cm": {"r²SCAN+rVV10": 3.8, "PBEsol": 3.5, "LDA": 3.4, "RPBE": 3.6, "TASK": 4.3}, "r²SCAN+rVV10_in_the_middle": {"upward_polarisation_of_its_structure_at_no_field_uC_per_cm2": 44.7, "upward_displacement_field_uC_per_cm2": 46.4, "strain_across_the_film_percent": 0.8}, "r²SCAN+rVV10_cation_planes_from_the_bottom": {"height_A": [0.0, 1.94, 4.08, 6.06, 8.18, 10.16, 12.27, 14.25, 16.37, 18.35, 20.46, 22.45, 24.56, 26.54, 28.67, 30.53], "cations'_offset_above_their_layer's_anions_A": [0.21, 0.11, 0.2, 0.15, 0.19, 0.15, 0.19, 0.15, 0.19, 0.15, 0.19, 0.15, 0.19, 0.14, 0.2, 0.03], "that_offset_in_the_bulk_A": [0.16, 0.11, 0.16, 0.11, 0.16, 0.11, 0.16, 0.11, 0.16, 0.11, 0.16, 0.11, 0.16, 0.11, 0.16, 0.11], "states_at_the_Fermi_level_per_eV_and_cation": [0.024, 0.00087, 0.0022, 1.6e-05, 0.00017, 7.3e-07, 1.3e-05, 5.6e-08, 7.2e-06, 3.2e-08, 8.5e-05, 3.9e-07, 0.001, 3.9e-05, 0.013, 0.015], "cations'_mean_Bader_charge_e": [2.76, 0.84, 2.84, 0.84, 2.84, 0.84, 2.84, 0.84, 2.84, 0.84, 2.84, 0.84, 2.84, 0.84, 2.82, 0.83]}, "r²SCAN+rVV10_interfaces": {"bottom": {"outermost_cations_to_the_electrode's_first_plane_A": 2.96, "that_plane's_buckling_A": 0.11, "outermost_non-metals'_heights_beyond_those_cations_A": {"O": [0.21, 0.21]}, "contacts_from_the_film_to_the_electrode": [{"pair": "Nb–Au", "per_nm2": 6.3, "shortest_and_mean_A": [3.02, 3.02]}], "Bader_charge_of_the_electrode's_nearer_half_e_per_nm2": -0.08, "outermost_non-metals'_mean_Bader_charges_e": {"O": -1.21}, "search": "PET-MAD relaxed 4 structures, and DFT tried 2. In J/m² over the chosen one, as the mean of both polarities, they had 0.00, 0.07 in r²SCAN+rVV10, roughly, and 0.00, 0.08 on PET-MAD."}, "top": {"outermost_cations_to_the_electrode's_first_plane_A": 2.91, "that_plane's_buckling_A": 0.27, "outermost_non-metals'_heights_beyond_those_cations_A": {"O": [-0.03]}, "contacts_from_the_film_to_the_electrode": [{"pair": "K–Au", "per_nm2": 31.7, "shortest_and_mean_A": [3.05, 3.77]}], "Bader_charge_of_the_electrode's_nearer_half_e_per_nm2": 0.0, "outermost_non-metals'_mean_Bader_charges_e": {"O": -1.13}, "search": "PET-MAD relaxed 4 structures, and DFT tried 2. In J/m² over the chosen one, as the mean of both polarities, they had 0.00, 0.23 in r²SCAN+rVV10, roughly, and 0.00, 0.29 on PET-MAD."}}, "r²SCAN+rVV10_structure": {"formula": "Nb8O24K8Au10", "cell_A": [[3.97, 0.0, 0.0], [0.0, 3.97, 0.0], [0.0, 0.0, 45.058]], "atoms_x_y_z_A": "Au 1.98 0.00 -5.12; Au 0.00 1.98 -5.12; Au 1.98 1.98 -3.02; Au 0.00 0.00 -2.91; O 1.98 0.00 -0.21; O 0.00 1.98 -0.21; Nb 1.98 1.98 0.00; O 1.98 1.98 1.82; K 0.00 0.00 1.94; O 1.98 0.00 3.89; O 0.00 1.98 3.89; Nb 1.98 1.98 4.08; O 1.98 1.98 5.92; K 0.00 0.00 6.06; O 1.98 0.00 7.98; O 0.00 1.98 7.98; Nb 1.98 1.98 8.18; O 1.98 1.98 10.01; K 0.00 0.00 10.16; O 1.98 0.00 12.08; O 0.00 1.98 12.08; Nb 1.98 1.98 12.27; O 1.98 1.98 14.11; K 0.00 0.00 14.25; O 1.98 0.00 16.17; O 0.00 1.98 16.17; Nb 1.98 1.98 16.37; O 1.98 1.98 18.20; K 0.00 0.00 18.35; O 1.98 0.00 20.27; O 0.00 1.98 20.27; Nb 1.98 1.98 20.46; O 1.98 1.98 22.30; K 0.00 0.00 22.45; O 1.98 0.00 24.36; O 0.00 1.98 24.36; Nb 1.98 1.98 24.56; O 1.98 1.98 26.39; K 0.00 0.00 26.54; O 1.98 0.00 28.48; O 0.00 1.98 28.48; Nb 1.98 1.98 28.67; O 1.98 1.98 30.50; K 0.00 0.00 30.53; Au 1.98 1.98 33.30; Au 0.00 0.00 33.58; Au 1.98 0.00 35.62; Au 0.00 1.98 35.62; Au 1.98 1.98 37.77; Au 0.00 0.00 37.78"}}, "polarised_downwards": {"outcome": "Its polarisation reversed.", "between_the_outermost_cation_planes_A": 30.58, "barriers_at_the_bottom_and_top_eV": {"HSE06's edges on r²SCAN+rVV10's line-up": {"for_electrons": [0.43, 1.71], "for_holes": [2.49, 1.21]}, "r²SCAN+rVV10": {"for_electrons": [0.21, 1.49], "for_holes": [1.78, 0.5]}, "PBEsol": {"for_electrons": [0.08, 1.23], "for_holes": [1.48, 0.32]}, "LDA": {"for_electrons": [0.05, 1.19], "for_holes": [1.49, 0.34]}, "RPBE": {"for_electrons": [0.08, 1.28], "for_holes": [1.57, 0.37]}, "TASK": {"for_electrons": [0.43, 1.85], "for_holes": [2.02, 0.6]}, "PBEsol_on_a_finer_k-mesh": {"for_electrons": [0.18, 1.34], "for_holes": [1.38, 0.22]}}, "upward_field_in_the_film_MV_per_cm": {"r²SCAN+rVV10": 4.2, "PBEsol": 3.8, "LDA": 3.8, "RPBE": 3.9, "TASK": 4.7}, "r²SCAN+rVV10_in_the_middle": {"upward_polarisation_of_its_structure_at_no_field_uC_per_cm2": 45.4, "upward_displacement_field_uC_per_cm2": 47.3, "strain_across_the_film_percent": 0.9}, "r²SCAN+rVV10_cation_planes_from_the_bottom": {"height_A": [0.0, 1.94, 4.08, 6.07, 8.18, 10.16, 12.28, 14.26, 16.38, 18.36, 20.48, 22.47, 24.58, 26.57, 28.71, 30.58], "cations'_offset_above_their_layer's_anions_A": [0.22, 0.12, 0.2, 0.15, 0.2, 0.15, 0.2, 0.15, 0.2, 0.15, 0.2, 0.15, 0.2, 0.15, 0.2, 0.04], "that_offset_in_the_bulk_A": [-0.16, -0.11, -0.16, -0.11, -0.16, -0.11, -0.16, -0.11, -0.16, -0.11, -0.16, -0.11, -0.16, -0.11, -0.16, -0.11], "states_at_the_Fermi_level_per_eV_and_cation": [0.024, 0.00099, 0.0022, 1.7e-05, 0.00016, 7.3e-07, 1.2e-05, 5.9e-08, 7.1e-06, 3.5e-08, 8.3e-05, 4.4e-07, 0.001, 3.9e-05, 0.012, 0.014], "cations'_mean_Bader_charge_e": [2.76, 0.84, 2.84, 0.84, 2.84, 0.84, 2.84, 0.84, 2.84, 0.84, 2.84, 0.84, 2.84, 0.84, 2.81, 0.83]}, "r²SCAN+rVV10_interfaces": {"bottom": {"outermost_cations_to_the_electrode's_first_plane_A": 2.95, "that_plane's_buckling_A": 0.11, "outermost_non-metals'_heights_beyond_those_cations_A": {"O": [0.22, 0.22]}, "contacts_from_the_film_to_the_electrode": [{"pair": "Nb–Au", "per_nm2": 6.3, "shortest_and_mean_A": [3.01, 3.01]}], "Bader_charge_of_the_electrode's_nearer_half_e_per_nm2": -0.05, "outermost_non-metals'_mean_Bader_charges_e": {"O": -1.21}, "search": "PET-MAD relaxed 4 structures, and DFT tried 2. In J/m² over the chosen one, as the mean of both polarities, they had 0.00, 0.07 in r²SCAN+rVV10, roughly, and 0.00, 0.08 on PET-MAD."}, "top": {"outermost_cations_to_the_electrode's_first_plane_A": 2.95, "that_plane's_buckling_A": 0.25, "outermost_non-metals'_heights_beyond_those_cations_A": {"O": [-0.04]}, "contacts_from_the_film_to_the_electrode": [{"pair": "K–Au", "per_nm2": 31.7, "shortest_and_mean_A": [3.08, 3.81]}], "Bader_charge_of_the_electrode's_nearer_half_e_per_nm2": -0.02, "outermost_non-metals'_mean_Bader_charges_e": {"O": -1.13}, "search": "PET-MAD relaxed 4 structures, and DFT tried 2. In J/m² over the chosen one, as the mean of both polarities, they had 0.00, 0.23 in r²SCAN+rVV10, roughly, and 0.00, 0.29 on PET-MAD."}}, "r²SCAN+rVV10_structure": {"formula": "K8O24Nb8Au10", "cell_A": [[3.97, 0.0, 0.0], [0.0, 3.97, 0.0], [0.0, 0.0, 45.137]], "atoms_x_y_z_A": "Au 1.98 1.98 -7.28; Au 0.00 0.00 -7.25; Au 1.98 0.00 -5.11; Au 0.00 1.98 -5.11; Au 1.98 1.98 -3.01; Au 0.00 0.00 -2.90; O 1.98 0.00 -0.22; O 0.00 1.98 -0.22; Nb 1.98 1.98 0.00; O 1.98 1.98 1.82; K 0.00 0.00 1.94; O 1.98 0.00 3.88; O 0.00 1.98 3.88; Nb 1.98 1.98 4.08; O 1.98 1.98 5.92; K 0.00 0.00 6.07; O 1.98 0.00 7.98; O 0.00 1.98 7.98; Nb 1.98 1.98 8.18; O 1.98 1.98 10.01; K 0.00 0.00 10.16; O 1.98 0.00 12.08; O 0.00 1.98 12.08; Nb 1.98 1.98 12.28; O 1.98 1.98 14.11; K 0.00 0.00 14.26; O 1.98 0.00 16.18; O 0.00 1.98 16.18; Nb 1.98 1.98 16.38; O 1.98 1.98 18.21; K 0.00 0.00 18.36; O 1.98 0.00 20.28; O 0.00 1.98 20.28; Nb 1.98 1.98 20.48; O 1.98 1.98 22.31; K 0.00 0.00 22.47; O 1.98 0.00 24.39; O 0.00 1.98 24.39; Nb 1.98 1.98 24.58; O 1.98 1.98 26.42; K 0.00 0.00 26.57; O 1.98 0.00 28.51; O 0.00 1.98 28.51; Nb 1.98 1.98 28.71; O 1.98 1.98 30.53; K 0.00 0.00 30.58; Au 1.98 1.98 33.41; Au 0.00 0.00 33.65; Au 1.98 0.00 35.71; Au 0.00 1.98 35.71"}}, "notes_on_the_results": {"doubts": ["With the film polarised upwards, a finer k-mesh moves PBEsol's barriers by up to 0.117 eV (7.5% of its gap), and the voltage across the film from 1.066 to 1.068 V (by 0%).", "With the film polarised upwards, in r²SCAN+rVV10 a band edge at a face is within 0.3 eV of the Fermi level or past it, so carriers may spill into the film and screen it more than they would with the true gap.", "With the film polarised downwards, it didn't keep its starting state throughout. Its polarisation reversed.", "With the film polarised downwards, a finer k-mesh moves PBEsol's barriers by up to 0.108 eV (6.9% of its gap), and the voltage across the film from 1.155 to 1.159 V (by 0%).", "With the film polarised downwards, in r²SCAN+rVV10 a band edge at a face is within 0.3 eV of the Fermi level or past it, so carriers may spill into the film and screen it more than they would with the true gap."]}, "run_times": ["r²SCAN+rVV10 relaxation of the film's bulk crystal in VASP (5 atoms): 540 s on 32 vCPUs (AMD EPYC).", "r²SCAN+rVV10, PBEsol, LDA, RPBE, TASK band edges of the film's bulk crystal in VASP (5 atoms): 44 s on 32 vCPUs (AMD EPYC).", "HSE06 band edges of the film's bulk crystal in VASP (5 atoms): 736 s on 32 vCPUs (AMD EPYC).", "r²SCAN+rVV10 Berry phases and PBEsol optical permittivity of the film's bulk crystal in VASP (5 atoms): 486 s on 32 vCPUs (AMD EPYC).", "r²SCAN+rVV10 relaxation of an electrode's bulk crystal in VASP (4 atoms): 206 s on 16 vCPUs (AMD EPYC).", "search for an interface's structure with the learned potential PET-MAD, 4 runs (27 to 28 atoms): 21 to 70 s each on 8 vCPUs (AMD EPYC, Intel Xeon).", "first relaxation of a capacitor with the learned potential PET-MAD, 6 runs (32 to 50 atoms): 15 to 33 s each on 8 vCPUs (AMD EPYC, Intel Xeon).", "r²SCAN+rVV10 relaxation of a capacitor in VASP, with steps from PET-MAD, 9 runs (32 to 50 atoms): 753 to 3,429 s each on 32 vCPUs (AMD EPYC, Intel Xeon).", "r²SCAN+rVV10 single point of a capacitor in VASP, with Bader charges by critic2, 2 runs (50 atoms): 381 to 565 s each on 32 vCPUs (AMD EPYC, Intel Xeon).", "PBEsol, LDA, RPBE single points of a capacitor in VASP, 2 runs (50 atoms): 401 to 412 s each on 32 vCPUs (AMD EPYC).", "PBEsol single point of a capacitor in VASP, 2 runs (50 atoms): 315 to 499 s each on 32 vCPUs (AMD EPYC).", "r²SCAN+rVV10 single point of a capacitor with spin in VASP, 2 runs (50 atoms): 792 to 1,300 s each on 32 vCPUs (AMD EPYC, Intel Xeon).", "TASK single point of a capacitor in VASP, 2 runs (50 atoms): 397 to 800 s each on 32 vCPUs (AMD EPYC).", "r²SCAN+rVV10 band edges and Berry phase of a crystal that repeats the film's middle in VASP, 2 runs (5 atoms): 87 to 90 s each on 32 vCPUs (AMD EPYC)."]}